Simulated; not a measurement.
{"formula": "Sc3MnB7", "space_group": "Cmcm", "property": "electric field gradients and quadrupole couplings", "method": {"name": "r²SCAN", "program": "dft", "known_error": "In our tests on 74 crystals, none a known magnet or with a U, 83 quadrupole couplings lay typically 10% from the measured ones, but small ones can be far off, and in four salts with nearly degenerate d orbitals Fe's Mössbauer splittings were mostly 1.6 to 3 times too large."}, "notes": ["The gradients are for atoms at rest. Vzz is the tensor's principal value of largest size. A coupling is the size of eQVzz/h, for the isotope's tabulated quadrupole moment Q (Stone, IAEA, INDC(NDS)-0833, 2021). A site's number counts its element's sites in the structure's order.", "The gradients are those of the magnetic state, whose order, uneven filling of the orbitals or slight distortion can give a site a gradient or an asymmetry that the structure's symmetry forbids. Where it makes a site's atoms differ, the largest is given. An NQR line leaves out the hyperfine field of that order, which would split it.", "The remaining notes are on the crystal's structure and ground state.", "r²SCAN can give a metal moments that are too large, or that the real one lacks, and can choose the wrong order."], "caution": "Some of these results are doubtful; see the notes after them.", "structure": {"cell": {"a": 3.241, "b": 14.868, "c": 8.95}, "sites": [["Sc", "4c", 0, 0.2447, 0.25], ["Sc", "8f", 0, 0.1062, 0.5572], ["Mn", "4c", 0, 0.0514, 0.25], ["B", "4c", 0, 0.4482, 0.25], ["B", "8f", 0, 0.272, 0.533], ["B", "8f", 0, 0.368, 0.6508], ["B", "8f", 0, 0.4824, 0.5946]], "relaxed_in": "r²SCAN", "starting_structure": "a calculated one from the Alexandria database"}, "values": {"sites": {"Sc1": {"Vzz_1e21_V_per_m2": 1.84, "asymmetry": 0.24, "isotope": "45Sc", "quadrupole_coupling_size_MHz": 9.81, "highest_NQR_line_MHz": 2.09}, "Sc2": {"Vzz_1e21_V_per_m2": 1.05, "asymmetry": 0.62, "isotope": "45Sc", "quadrupole_coupling_size_MHz": 5.6, "highest_NQR_line_MHz": 1.15}, "Mn": {"Vzz_1e21_V_per_m2": 4.76, "asymmetry": 0.07, "isotope": "55Mn", "quadrupole_coupling_size_MHz": 38.0, "highest_NQR_line_MHz": 11.4}, "B1": {"Vzz_1e21_V_per_m2": 0.57, "asymmetry": 0.83, "Vzz_axis": "along a", "isotope": "11B", "quadrupole_coupling_size_MHz": 0.557, "highest_NQR_line_MHz": 0.309}, "B2": {"Vzz_1e21_V_per_m2": -0.27, "asymmetry": 0.25, "Vzz_axis": "towards a neighbouring B", "isotope": "11B", "quadrupole_coupling_size_MHz": 0.263, "highest_NQR_line_MHz": 0.133}, "B3": {"Vzz_1e21_V_per_m2": -0.46, "asymmetry": 0.88, "Vzz_axis": "towards a neighbouring B", "isotope": "11B", "quadrupole_coupling_size_MHz": 0.449, "highest_NQR_line_MHz": 0.252}, "B4": {"Vzz_1e21_V_per_m2": 0.39, "asymmetry": 0.89, "Vzz_axis": "along a", "isotope": "11B", "quadrupole_coupling_size_MHz": 0.385, "highest_NQR_line_MHz": 0.216}}}, "ground_state": {"method": "r²SCAN", "program": "dft", "energy_above_hull_meV_per_atom": 8, "magnetic_order": "antiferromagnetic", "kind_of_order_is_decided_in_this_method": false}, "notes_on_the_results": {"notes": ["By Löwdin's projections, B1's p orbital along the axis of Vzz holds 0.88 electrons, and the two across it 0.93 each on average; B3's p orbital along the axis of Vzz holds 0.89 electrons, and the two across it 0.88 each on average; B4's p orbital along the axis of Vzz holds 0.92 electrons, and the two across it 0.88 each on average. These counts move charge from anions to cations, so they compare only between sites with like neighbours, and to about 0.03 electron. In our tests an imbalance of under 0.2 electron followed the gradient poorly.", "At Sc1, Sc2 and Mn, a coarser mesh of k-points may change the gradient by up to a quarter, or by 0.04 × 10²¹ V/m² where it is small.", "Where the asymmetry is near 1, Vzz's sign and axis say little.", "The remaining notes are on the crystal's structure and ground state.", "The magnetic order is undecided, since the lowest states are too close to rank with confidence."]}, "run_times": {"this_property": ["r²SCAN single point with electric field gradients, 2 runs (22 atoms, spin-polarised): 96 s (450 k-points) and 3.2 min (900 k-points) on 16 vCPUs (AMD EPYC).", "r²SCAN single point (22 atoms, 450 k-points, spin-polarised): 2.3 min on 16 vCPUs (AMD EPYC).", "Together these used 1.9 vCPU-hours."]}}